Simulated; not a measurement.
{"series": "Guests put into the same voids of amorphous Ru₇₀Ta₃₀, in which only the guest changes", "guest": "Pd", "host": "amorphous Ru₇₀Ta₃₀", "what": "One extra Pd atom, put in turn into each cell's roomiest void and the roomiest that lies 4.5 Å or more from that, and the lowest way that was found out of the place in which it comes to rest. That can be the site of a host atom, which it has pushed away. These are single hops, often uphill or with neighbours moving too, and not a path across the film.", "method": "Plane-wave PAW DFT in our DFT code, in neutral cells at the host's own lattice, with a Gaussian smearing of 0.1 eV and no vibrational terms. r²SCAN relaxed the atoms to about 0.025 eV/Å, and ran climbing-image elastic bands to 0.06, at the one k-point (¼, ¼, ¼) and without the program's default test that a top has only one unstable direction. Its energies are single points with a search for lower electronic states, on a shifted 2×2×2 mesh, with a smooth cutoff centred on 510 eV, and are extrapolated to no smearing. PBEsol and RPBE have the same structures, scaled to the host's volume in that functional, with no relaxation or search of their own, so a very low barrier can come out negative. They start from r²SCAN's state, or for a foreign guest from V to Ni afresh, with a moment on it.", "search": "The learned potential PET-MAD-S 1.6 let the guest fall, up to six times, to any lower state that it found within 2 Å or behind a barrier under 0.3 eV. It then pulled it in up to 16 directions until it rested in a well 2 Å or more away, and relaxed up to six of those paths. r²SCAN ran up to four of the lowest. From r²SCAN's start, another learned potential then made bands to up to 32 points around the guest, and r²SCAN ran up to three of the lowest. Where r²SCAN met a lower start, both searches proposed again from there, for up to six rounds in all. r²SCAN's lowest band from the last start that moves the guest 1.8 Å or more is given, with any that ends in a well preferred. In 2 of the voids a like guest's result pointed to a much lower path or site, so its path, or its whole structure with this guest in its place, was tried too, with more rounds from any lower start. ", "definitions": "The solution energy is the cell's with the guest, less the host's and that of an atom of the guest's element. Where the host relaxed to a lower state once the guest was taken out, that state is the reference (host_settled_by_eV). The barrier is the path's top over its start, and the top over the element is the sum of those two. Any settling of the glass along the path counts in its top and end. An element's reference is its crystal, relaxed in each functional: face-centred cubic Pd (μB an atom: 0.4 in r²SCAN, 0.2 in PBEsol, 0.4 in RPBE, though the real metal is no magnet). A rate is (kT/h) exp(−barrier/kT), with that prefactor assumed, for a guest that is already at the start. It ignores the hop back, and so is no rate of diffusion. Neighbours lie within 0.45 Å of the sum of the two covalent radii. Charges and volumes are Bader's, and are null where the program warned of unstable basins at or beside the guest, and for Be, whose charges proved erratic. Moments are Hirshfeld's, and in a host that is otherwise no magnet a small one on the cell alone may be an artefact. atoms_near lists those within 3.6 Å of the guest, by their x, y and z from it in Å. band is at the one k-point, and gives each image's distance of the guest from its start in Å, and its energy in eV. Of the other bands, an unfinished one was usually stopped as too high, so its top is no saddle, and one to no well ends under 0.05 eV below its top. band's_warnings are the program's own codes. estimated_change_at_a_relaxed_volume_eV comes from the pressures and the bulk modulus, and isn't included in any value.", "lab_check": "This missed its check. In 16 scored cases in glasses of metals alone, the main method's mean barrier was on average 48% from the measured activation energy of diffusion (Hahn et al., 1987; Dörner and Mehrer, 1991; Sharma et al., 1994; Faupel et al., 2003; Rigoni et al., 2024), and too low in all, where our mark was 20%. So these single hops' barriers and rates shouldn't be taken for those of long-range diffusion. Changes between guests in one glass were off by a mean of 0.18 eV, or 65% of their measured size, and 8 of the 8 over 0.3 eV had the right sign. Ag's mean barrier in CuZr was 32% over a doubtful measurement that we had set aside beforehand. No solution energy was checked.", "known_errors": "Sites differ, so in nitrides and carbides a case's mean solution energy has a standard error of about 0.24 eV (34% of its typical size), and its mean barrier one of 0.23 eV (18%). In other hosts those are 0.16 eV (26%) and 0.18 eV (16%). A missed path leaves a barrier too high, and a missed site leaves a solution energy too high and usually its barrier too low. A settling of the glass that no run exposed counts as binding, and leaves a solution energy too low. The later rounds of the search lowered the first round's top by over 0.1 eV in 161 of 791 voids. In 5% of hops the motion across the top is chiefly the host's, so the barrier of the guest's own step may differ. In 15 cases, a search twice as hard from another seed moved 90 solution energies by a mean of 0.24 eV (31% of their mean size): 22 down and 14 up by over 0.1 eV, and at worst by 2.0. It moved 88 barriers by a mean of 0.29 eV (22% of their mean size): 22 down and 24 up by over 0.1 eV, and at worst by 2.5. It moved those 15 cases' mean barriers by a mean of 0.16 eV (12% of their mean size). Going from the one k-point to the mesh moved 1309 barriers of voids and vacancies by a mean of 0.05 eV (5% of their mean size), and a 3×3×3 mesh then moved 16 voids' barriers by a mean of 0.02 eV (1% of their mean size). VASP's r²SCAN, on the same structures, differed from 23 barriers by a mean of 0.005 eV (0.5% of their mean size). The test of a top's order left 13 voids' barriers unchanged, 12 of them in metallic glasses. Three more, in trial cells of nitrides, gave no comparison, as the repeat found a lower start. No larger cell was tried.", "the_host": {"cells": "3 periodic cells with no surface, chosen from four or five for a low energy and no strong Bragg peak, though so small a cell can be partly ordered or demixed. Learned potentials quenched them from the melt (NEP89, under 1 GPa, at about 100 K/ps; PET-MAD-S 1.6 at about 60 K/ps). The learned PET-MAD-S 1.6 annealed each briefly and kept whichever of 460 or more local disturbances, swaps of unlike atoms among them, lowered it, and r²SCAN relaxed it to about zero stress. Such a glass can still settle further, and a deposited film can be more porous, less pure or crystalline.", "atoms_in_a_cell": {"Ru": 70, "Ta": 30}, "in_r²SCAN_without_spin": {"density_g_cm3": 13.65, "one_cell's_rough_bulk_modulus_GPa": 280, "states_at_the_Fermi_level_per_eV_and_atom": 0.82, "mean_Bader_charges_e": {"Ru": -0.55, "Ta": 1.28}}}, "over_the_voids": {"solution_energy_eV": {"count": 6, "mean": {"PBEsol": -0.23, "RPBE": -0.07}, "r²SCAN's_range": [-0.44, 0.65], "r²SCAN's_standard_error": 0.17, "methods'_agreement_beyond_0.05_eV": {"on_each_member's_sign": {"agree": 5, "disagree": 0, "too_close_to_tell": 1}, "on_each_pair's_order": {"agree": 13, "disagree": 0, "too_close_to_tell": 2}}}, "barrier_eV": {"count": 6, "mean": {"r²SCAN": 1.87, "PBEsol": 1.94, "RPBE": 1.74}, "r²SCAN's_range": [1.21, 2.7], "r²SCAN's_standard_error": 0.25, "methods'_agreement_beyond_0.05_eV": {"on_each_member's_sign": {"agree": 6, "disagree": 0}, "on_each_pair's_order": {"agree": 13, "disagree": 2}}}, "top_over_the_element_eV": {"count": 6, "mean": {"r²SCAN": 1.85, "PBEsol": 1.71, "RPBE": 1.66}, "r²SCAN's_range": [0.93, 3.04], "r²SCAN's_standard_error": 0.33, "methods'_agreement_beyond_0.05_eV": {"on_each_member's_sign": {"agree": 6, "disagree": 0}, "on_each_pair's_order": {"agree": 14, "disagree": 0, "too_close_to_tell": 1}}}}, "voids": [{"cell": 1, "took_the_site_of_a_host_atom": "Ru", "solution_energy_eV": {"r²SCAN": 0.65, "PBEsol": 0.55, "RPBE": 0.57}, "barrier_eV": {"r²SCAN": 2.39, "PBEsol": 2.38, "RPBE": 2.23}, "top_over_the_element_eV": {"r²SCAN": 3.04, "PBEsol": 2.94, "RPBE": 2.8}, "end_over_start_eV": {"r²SCAN": 0.1, "PBEsol": 0.11, "RPBE": 0.1}, "log10_of_the_hop's_rate_per_s": {"100 °C": {"r²SCAN": -19.5, "PBEsol": -19.3, "RPBE": -17.2, "spread": 2.3}, "400 °C": {"r²SCAN": -4.8, "PBEsol": -4.7, "RPBE": -3.5, "spread": 1.3}}, "in_r²SCAN": {"start's_distance_from_the_void_Å": 2.3, "at_the_start": {"neighbours": {"Ru": {"count": 7, "shortest_Å": 2.68, "mean_Å": 2.8}, "Ta": {"count": 4, "shortest_Å": 2.58, "mean_Å": 2.71}}, "charge_e": -0.83, "volume_Å³": 16.7, "moment_μB": 0.0, "atoms_near": "Ta -2.53 -0.40 0.37; Ru 2.66 0.09 0.29; Ta 0.97 2.51 -0.06; Ru 0.42 -2.38 1.19; Ru -1.37 1.99 1.23; Ru 1.64 0.86 -2.06; Ta -1.36 -0.09 -2.42; Ta 1.25 -1.97 -1.54; Ru -0.90 -0.46 2.70; Ru -1.20 -2.51 -0.79; Ru 0.98 1.42 2.39; Ta -2.05 2.65 -1.15; Ta 1.64 -1.03 3.00"}, "host_atoms_displaced_over_1_Å_at_the_start": {"Ru": 2, "Ta": 1}, "rise_in_the_cell's_pressure_on_insertion_GPa": 2.78, "estimated_change_at_a_relaxed_volume_eV": {"solution_energy": -0.13, "barrier": -0.07}, "at_the_top": {"neighbours": {"Ru": {"count": 5, "shortest_Å": 2.58, "mean_Å": 2.7}, "Ta": {"count": 5, "shortest_Å": 2.51, "mean_Å": 2.84}}, "charge_e": -0.75, "volume_Å³": 16.8, "moment_μB": 0.0, "atoms_near": "Ta -2.08 -0.90 -1.07; Ru 0.70 -0.80 2.36; Ta 0.66 1.89 1.67; Ru -0.73 1.24 -2.19; Ru 2.55 -0.24 0.84; Ru 0.25 -1.28 -2.37; Ta 0.77 -2.74 0.22; Ru 1.71 2.10 -1.02; Ta -2.16 -1.17 1.85; Ta -2.41 2.00 0.51; Ru -1.53 1.08 2.90; Ru -0.50 3.40 -0.46; Ru 2.72 -1.62 -1.45"}, "moving_most_across_the_top": "the guest", "at_the_end": {"neighbours": {"Ru": {"count": 8, "shortest_Å": 2.59, "mean_Å": 2.74}, "Ta": {"count": 4, "shortest_Å": 2.68, "mean_Å": 2.98}}, "charge_e": -0.56, "volume_Å³": 16.0, "moment_μB": 0.0}, "jump_Å": 2.7, "neighbours_left_behind": 6, "other_atoms_that_moved_over_1_Å": ["Ru 2.7", "Ru 2.7"], "band": [[0.0, 0.0], [0.3, 0.4], [0.7, 0.94], [1.2, 1.69], [1.5, 2.38], [1.6, 2.43], [1.9, 2.44], [2.2, 2.13], [2.4, 1.01], [2.6, 0.26], [2.7, 0.03]], "other_bands'_tops_eV": ["2.57 (unfinished)", "2.57 (unfinished)", "2.96 (unfinished)", "3.52 (unfinished)"], "proposed_paths_that_gave_no_band": 1, "moved_with_spin": false, "rise_in_the_cell's_pressure_from_start_to_top_GPa": 0.62}}, {"cell": 1, "solution_energy_eV": {"PBEsol": -0.04, "RPBE": 0.16}, "barrier_eV": {"r²SCAN": 1.21, "PBEsol": 1.6, "RPBE": 1.22}, "top_over_the_element_eV": {"PBEsol": 1.56, "RPBE": 1.39}, "end_over_start_eV": {"r²SCAN": 1.06, "PBEsol": 1.48, "RPBE": 1.09}, "log10_of_the_hop's_rate_per_s": {"100 °C": {"r²SCAN": -3.5, "PBEsol": -8.7, "RPBE": -3.6, "spread": 5.2}, "400 °C": {"r²SCAN": 4.1, "PBEsol": 1.2, "RPBE": 4.0, "spread": 2.9}}, "in_r²SCAN": {"start's_distance_from_the_void_Å": 2.3, "at_the_start": {"neighbours": {"Ru": {"count": 6, "shortest_Å": 2.51, "mean_Å": 2.71}, "Ta": {"count": 4, "shortest_Å": 2.58, "mean_Å": 2.68}}, "charge_e": -0.73, "volume_Å³": 15.6, "moment_μB": 0.0, "atoms_near": "Ru 0.37 -0.60 -2.41; Ru -1.79 1.30 1.31; Ta -2.13 -1.44 0.27; Ru 2.57 0.09 -0.54; Ta 0.82 2.43 0.65; Ru 0.58 0.52 2.53; Ta 1.27 -2.29 -0.53; Ta -1.38 2.11 -1.27; Ru 0.04 -2.05 1.96; Ru 1.38 1.87 -2.04; Ru -2.33 -0.33 -2.34; Ru 2.48 -1.36 1.82"}, "host_atoms_displaced_over_1_Å_at_the_start": {"Ru": 9, "Ta": 2}, "rise_in_the_cell's_pressure_on_insertion_GPa": 1.98, "estimated_change_at_a_relaxed_volume_eV": {"solution_energy": -0.07, "barrier": -0.11}, "at_the_top": {"neighbours": {"Ru": {"count": 6, "shortest_Å": 2.55, "mean_Å": 2.72}, "Ta": {"count": 4, "shortest_Å": 2.43, "mean_Å": 2.8}}, "charge_e": -0.66, "volume_Å³": 16.2, "moment_μB": 0.0, "atoms_near": "Ta -1.77 -0.51 -1.59; Ru 1.34 1.80 1.21; Ru 1.96 -1.30 1.00; Ru -0.40 -2.58 -0.67; Ru -1.11 2.44 -0.41; Ta -1.28 1.06 2.28; Ru 0.44 -0.63 2.78; Ta 1.73 -1.43 -1.84; Ru -2.14 -1.42 1.35; Ta 1.66 2.27 -1.22; Ru 0.72 0.46 -3.23; Ru -3.27 0.84 0.11; Ru 3.40 0.20 -0.07"}, "moving_most_across_the_top": "the guest", "at_the_end": {"neighbours": {"Ru": {"count": 7, "shortest_Å": 2.54, "mean_Å": 2.72}, "Ta": {"count": 4, "shortest_Å": 2.44, "mean_Å": 2.94}}, "charge_e": -0.63, "volume_Å³": 16.2, "moment_μB": 0.0}, "jump_Å": 2.09, "neighbours_left_behind": 4, "other_atoms_that_moved_over_1_Å": ["Ru 1.4", "Ta 1.1"], "band": [[0.0, 0.0], [0.4, 0.28], [0.8, 0.97], [1.2, 1.09], [1.6, 0.93], [1.4, 0.77], [1.0, 0.98], [0.5, 0.63], [1.1, 0.88], [1.8, 1.18], [2.1, 1.06]], "other_bands'_tops_eV": ["1.71", "1.98", "1.99", "2.20 (unfinished)", "2.21 (unfinished)", "2.62 (unfinished)"], "moved_with_spin": false, "rise_in_the_cell's_pressure_from_start_to_top_GPa": 1.19}}, {"cell": 2, "solution_energy_eV": {"r²SCAN": -0.32, "PBEsol": -0.53, "RPBE": -0.33}, "barrier_eV": {"r²SCAN": 2.05, "PBEsol": 2.12, "RPBE": 1.88}, "top_over_the_element_eV": {"r²SCAN": 1.73, "PBEsol": 1.59, "RPBE": 1.55}, "end_over_start_eV": {"r²SCAN": 1.14, "PBEsol": 1.26, "RPBE": 1.1}, "log10_of_the_hop's_rate_per_s": {"100 °C": {"r²SCAN": -14.9, "PBEsol": -15.8, "RPBE": -12.5, "spread": 3.3}, "400 °C": {"r²SCAN": -2.2, "PBEsol": -2.7, "RPBE": -0.9, "spread": 1.8}}, "in_r²SCAN": {"start's_distance_from_the_void_Å": 0.6, "at_the_start": {"neighbours": {"Ru": {"count": 6, "shortest_Å": 2.61, "mean_Å": 2.73}, "Ta": {"count": 5, "shortest_Å": 2.49, "mean_Å": 2.75}}, "charge_e": -0.85, "volume_Å³": 16.0, "moment_μB": 0.0, "atoms_near": "Ta 1.82 0.19 1.68; Ru -1.75 0.73 -1.79; Ru -2.47 0.55 0.80; Ta -1.52 -2.04 -0.84; Ru 0.69 -2.58 0.33; Ta 1.93 1.35 -1.32; Ru 0.48 -1.28 -2.34; Ru 0.12 2.72 -0.05; Ta -1.03 -1.50 2.08; Ru 2.68 -1.20 -0.66; Ta -0.71 2.03 2.28"}, "host_atoms_displaced_over_1_Å_at_the_start": {"Ru": 1}, "rise_in_the_cell's_pressure_on_insertion_GPa": 2.32, "estimated_change_at_a_relaxed_volume_eV": {"solution_energy": -0.09, "barrier": -0.12}, "at_the_top": {"neighbours": {"Ru": {"count": 5, "shortest_Å": 2.53, "mean_Å": 2.64}, "Ta": {"count": 5, "shortest_Å": 2.6, "mean_Å": 2.88}}, "charge_e": -0.76, "volume_Å³": 16.8, "moment_μB": 0.0, "atoms_near": "Ru -1.15 1.78 1.38; Ru 1.66 -0.36 -1.90; Ru -0.62 2.12 -1.30; Ta -0.22 -2.46 -0.82; Ta 0.22 -0.88 2.46; Ru 1.94 -1.67 0.62; Ta -2.77 0.74 -0.28; Ta -1.13 -0.09 -2.68; Ru -2.21 -1.07 1.66; Ta 2.64 1.03 1.89"}, "moving_most_across_the_top": "the guest", "at_the_end": {"neighbours": {"Ru": {"count": 6, "shortest_Å": 2.63, "mean_Å": 2.74}, "Ta": {"count": 5, "shortest_Å": 2.57, "mean_Å": 2.72}}, "charge_e": -0.83, "volume_Å³": 16.1, "moment_μB": 0.0}, "jump_Å": 2.51, "neighbours_left_behind": 5, "other_atoms_that_moved_over_1_Å": ["Ta 2.2", "Ru 1.7"], "band": [[0.0, 0.0], [0.2, 0.38], [0.4, 1.24], [1.0, 1.89], [1.6, 2.03], [1.9, 1.97], [2.2, 1.91], [2.4, 2.0], [2.5, 1.61], [2.5, 1.23], [2.5, 1.18]], "other_bands'_tops_eV": ["2.05", "2.12", "2.38 (unfinished)", "2.40 (unfinished)", "2.73 (unfinished)"], "moved_with_spin": false, "rise_in_the_cell's_pressure_from_start_to_top_GPa": 1.18}}, {"cell": 2, "took_the_site_of_a_host_atom": "Ru", "solution_energy_eV": {"r²SCAN": -0.07, "PBEsol": -0.26, "RPBE": -0.11}, "barrier_eV": {"r²SCAN": 2.7, "PBEsol": 2.69, "RPBE": 2.5}, "top_over_the_element_eV": {"r²SCAN": 2.63, "PBEsol": 2.43, "RPBE": 2.39}, "end_over_start_eV": {"r²SCAN": 2.49, "PBEsol": 2.49, "RPBE": 2.33}, "log10_of_the_hop's_rate_per_s": {"100 °C": {"r²SCAN": -23.5, "PBEsol": -23.5, "RPBE": -20.8, "spread": 2.7}, "400 °C": {"r²SCAN": -7.0, "PBEsol": -7.0, "RPBE": -5.5, "spread": 1.5}}, "in_r²SCAN": {"start's_distance_from_the_void_Å": 1.7, "at_the_start": {"neighbours": {"Ru": {"count": 9, "shortest_Å": 2.52, "mean_Å": 2.77}, "Ta": {"count": 3, "shortest_Å": 2.72, "mean_Å": 2.87}}, "charge_e": -0.51, "volume_Å³": 15.6, "moment_μB": 0.0, "atoms_near": "Ru -0.86 -2.35 0.31; Ru -0.24 2.58 0.61; Ru 1.15 -1.09 2.16; Ru 0.20 0.05 -2.71; Ta 1.98 1.46 -1.17; Ru -2.50 0.95 0.54; Ru -1.12 1.93 -1.63; Ru -1.44 -0.72 2.35; Ru 1.97 1.43 1.53; Ta -2.39 -0.54 -1.58; Ta 1.70 -1.97 -1.42; Ru 3.09 -0.58 0.36"}, "host_atoms_displaced_over_1_Å_at_the_start": {"Ru": 2}, "rise_in_the_cell's_pressure_on_insertion_GPa": 2.37, "estimated_change_at_a_relaxed_volume_eV": {"solution_energy": -0.1, "barrier": -0.07}, "at_the_top": {"neighbours": {"Ru": {"count": 8, "shortest_Å": 2.54, "mean_Å": 2.8}, "Ta": {"count": 2, "shortest_Å": 2.75, "mean_Å": 2.78}}, "charge_e": -0.44, "volume_Å³": 16.6, "moment_μB": 0.0, "atoms_near": "Ru 1.26 2.18 -0.35; Ru -0.34 -1.75 1.84; Ru 0.64 -2.49 -0.54; Ru 0.09 1.23 -2.36; Ru -2.23 1.37 0.54; Ta -1.23 -1.19 -2.15; Ta -0.28 2.06 1.88; Ru 2.27 -1.55 1.33; Ru -2.19 -2.16 0.14; Ru 1.53 0.49 2.79; Ru 3.24 0.84 0.87; Ru 1.44 -0.73 -3.17; Ta -1.11 3.31 -0.85"}, "moving_most_across_the_top": "the guest", "at_the_end": {"neighbours": {"Ru": {"count": 7, "shortest_Å": 2.56, "mean_Å": 2.76}, "Ta": {"count": 5, "shortest_Å": 2.58, "mean_Å": 2.95}}, "charge_e": -0.58, "volume_Å³": 16.3, "moment_μB": 0.0}, "jump_Å": 2.23, "neighbours_left_behind": 6, "other_atoms_that_moved_over_1_Å": ["Ru 2.1", "Ru 1.4"], "band": [[0.0, 0.0], [0.1, 0.02], [0.1, 0.12], [0.1, 0.42], [0.5, 1.18], [0.9, 2.05], [1.2, 2.6], [1.5, 2.73], [1.8, 2.64], [2.1, 2.44], [2.2, 2.4]], "other_bands'_tops_eV": ["2.89", "3.15 (unfinished)", "3.16 (unfinished)", "3.47 (unfinished)", "3.82 (unfinished)"], "moved_with_spin": false, "rise_in_the_cell's_pressure_from_start_to_top_GPa": 0.79}}, {"cell": 3, "solution_energy_eV": {"r²SCAN": -0.25, "PBEsol": -0.53, "RPBE": -0.31}, "barrier_eV": {"r²SCAN": 1.5, "PBEsol": 1.46, "RPBE": 1.37}, "top_over_the_element_eV": {"r²SCAN": 1.25, "PBEsol": 0.94, "RPBE": 1.06}, "end_over_start_eV": {"r²SCAN": 1.36, "PBEsol": 1.36, "RPBE": 1.28}, "log10_of_the_hop's_rate_per_s": {"100 °C": {"r²SCAN": -7.4, "PBEsol": -6.8, "RPBE": -5.6, "spread": 1.8}, "400 °C": {"r²SCAN": 1.9, "PBEsol": 2.2, "RPBE": 2.9, "spread": 1.0}}, "in_r²SCAN": {"start's_distance_from_the_void_Å": 1.2, "at_the_start": {"neighbours": {"Ru": {"count": 10, "shortest_Å": 2.63, "mean_Å": 2.74}, "Ta": {"count": 2, "shortest_Å": 2.89, "mean_Å": 3.09}}, "charge_e": -0.36, "volume_Å³": 15.3, "moment_μB": 0.0, "atoms_near": "Ru -2.55 0.50 -0.37; Ru 1.19 0.74 -2.26; Ru -0.44 -2.62 0.29; Ru 2.14 0.99 1.27; Ru -1.14 1.70 1.74; Ru 1.07 -1.88 -1.61; Ru 1.90 -1.75 0.92; Ru -2.00 -0.96 1.74; Ta -1.06 -0.62 -2.62; Ru -1.01 2.15 -1.66; Ru 0.77 2.86 -0.03; Ta 0.21 -1.49 2.92; Ru 3.25 -0.40 -0.98"}, "host_atoms_displaced_over_1_Å_at_the_start": {"Ru": 20, "Ta": 6}, "rise_in_the_cell's_pressure_on_insertion_GPa": 2.07, "estimated_change_at_a_relaxed_volume_eV": {"solution_energy": -0.08, "barrier": -0.04}, "at_the_top": {"neighbours": {"Ru": {"count": 9, "shortest_Å": 2.62, "mean_Å": 2.83}, "Ta": {"count": 3, "shortest_Å": 2.92, "mean_Å": 3.16}}, "charge_e": -0.35, "volume_Å³": 16.8, "moment_μB": 0.0, "atoms_near": "Ru 0.76 -2.49 -0.25; Ru -0.33 2.16 1.54; Ru -0.92 0.12 -2.54; Ru -0.57 2.47 -1.10; Ru -2.50 1.29 0.26; Ru 1.72 -1.10 2.05; Ru 2.06 1.36 1.51; Ta -1.07 -2.02 1.82; Ru -1.77 -2.28 -0.80; Ta 1.62 1.61 -2.05; Ru 1.83 -0.92 -2.36; Ru -0.20 -0.07 3.42; Ta 3.12 -1.56 -0.11"}, "moving_most_across_the_top": "Ru, 2.9 Å from the guest", "at_the_end": {"neighbours": {"Ru": {"count": 9, "shortest_Å": 2.64, "mean_Å": 2.82}, "Ta": {"count": 4, "shortest_Å": 2.85, "mean_Å": 3.11}}, "charge_e": -0.39, "volume_Å³": 16.4, "moment_μB": 0.0}, "jump_Å": 2.59, "neighbours_left_behind": 6, "other_atoms_that_moved_over_1_Å": ["Ru 2.7", "Ta 2.2", "Ru 1.6", "Ru 1.5", "Ru 1.5", "Ta 1.4", "Ru 1.3", "Ru 1.1"], "band": [[0.0, 0.0], [0.1, 0.81], [0.8, 1.14], [1.0, 1.39], [1.1, 1.17], [1.2, 0.51], [1.4, 0.71], [1.6, 1.5], [1.8, 1.62], [2.5, 1.25], [2.6, 1.37]], "band's_warnings": ["neb_end_point"], "other_bands'_tops_eV": ["2.51 (unfinished)", "2.54 (unfinished)", "2.63 (unfinished)", "2.84 (unfinished)", "3.24 (unfinished)"], "moved_with_spin": false, "rise_in_the_cell's_pressure_from_start_to_top_GPa": 0.44}}, {"cell": 3, "doubts": ["Some of these results are doubtful; see the notes after them."], "solution_energy_eV": {"r²SCAN": -0.44, "PBEsol": -0.58, "RPBE": -0.42}, "barrier_eV": {"r²SCAN": 1.37, "PBEsol": 1.37, "RPBE": 1.24}, "top_over_the_element_eV": {"r²SCAN": 0.93, "PBEsol": 0.79, "RPBE": 0.81}, "end_over_start_eV": {"r²SCAN": 1.38, "PBEsol": 1.34, "RPBE": 1.27}, "log10_of_the_hop's_rate_per_s": {"100 °C": {"r²SCAN": -5.6, "PBEsol": -5.6, "RPBE": -3.8, "spread": 1.8}, "400 °C": {"r²SCAN": 2.9, "PBEsol": 2.9, "RPBE": 3.9, "spread": 1.0}}, "host_settled_by_eV": {"r²SCAN": 0.26}, "in_r²SCAN": {"start's_distance_from_the_void_Å": 0.8, "at_the_start": {"neighbours": {"Ru": {"count": 6, "shortest_Å": 2.57, "mean_Å": 2.75}, "Ta": {"count": 5, "shortest_Å": 2.52, "mean_Å": 2.88}}, "charge_e": -0.72, "volume_Å³": 16.0, "moment_μB": 0.0, "atoms_near": "Ta -1.84 0.48 -1.65; Ru -0.03 2.00 1.61; Ru 1.25 -1.20 -1.93; Ru 1.00 -2.40 0.38; Ru 2.29 1.06 0.83; Ta -1.85 -2.00 -0.16; Ru -2.10 0.15 1.75; Ta 0.44 -0.63 2.65; Ta 0.38 2.68 -0.94; Ru 0.29 1.28 -3.02; Ru -2.33 2.54 -0.06; Ta 2.90 0.89 -1.80; Ru 3.32 -1.32 -0.16"}, "host_atoms_displaced_over_1_Å_at_the_start": {"Ru": 6}, "rise_in_the_cell's_pressure_on_insertion_GPa": 2.06, "estimated_change_at_a_relaxed_volume_eV": {"solution_energy": -0.08, "barrier": -0.06}, "at_the_top": {"neighbours": {"Ru": {"count": 7, "shortest_Å": 2.65, "mean_Å": 2.82}, "Ta": {"count": 4, "shortest_Å": 2.76, "mean_Å": 2.85}}, "charge_e": -0.62, "volume_Å³": 17.1, "moment_μB": 0.0, "atoms_near": "Ru -2.17 -1.24 0.89; Ru 1.90 1.45 1.18; Ru -1.30 2.12 -1.06; Ru 2.66 -0.32 -0.35; Ta -0.40 -0.25 -2.72; Ta -0.57 -2.62 -1.05; Ta 1.66 -1.34 1.94; Ta 1.41 1.94 -1.60; Ru -1.17 2.22 1.52; Ru -2.68 -0.30 -1.29; Ru 0.28 0.65 3.00"}, "moving_most_across_the_top": "Ru, 2.7 Å from the guest", "at_the_end": {"neighbours": {"Ru": {"count": 8, "shortest_Å": 2.55, "mean_Å": 2.86}, "Ta": {"count": 5, "shortest_Å": 2.82, "mean_Å": 3.05}}, "charge_e": -0.54, "volume_Å³": 17.0, "moment_μB": 0.0}, "jump_Å": 2.27, "neighbours_left_behind": 6, "other_atoms_that_moved_over_1_Å": ["Ru 2.1", "Ru 1.1"], "band": [[0.0, 0.0], [0.2, -0.02], [0.4, 0.14], [0.7, 0.47], [1.3, 1.19], [1.5, 1.45], [1.8, 1.38], [1.8, 1.31], [1.8, 1.29], [2.0, 1.39], [2.3, 1.32]], "band's_warnings": ["neb_end_point"], "other_bands'_tops_eV": ["1.48", "1.48", "1.81 (unfinished)", "1.97 (unfinished)", "2.01 (unfinished)"], "moved_with_spin": false, "rise_in_the_cell's_pressure_from_start_to_top_GPa": 0.69}, "notes_on_the_results": {"doubts": ["The end lies under 0.05 eV below the top, on the band or in the single points, so the guest may fall straight back."]}}], "run_times": ["a search for paths on the learned potential PET-MAD-S 1.6 (101 atoms): 5,264 s on 16 vCPUs (AMD EPYC).", "r²SCAN relaxations and elastic bands in our DFT code, for a guest in a void, 20 runs (101 atoms): 46 to 153 s each on one H100.", "searches for saddles and their ends with a learned potential, and not DFT, 9 runs (101 atoms): 32 to 113 s each on one shared H100.", "searches for lower electronic states, and single points in r²SCAN, PBEsol and RPBE, in our DFT code, 8 runs (100 to 101 atoms): 55 to 208 s each on one H100.", "a search for paths on the learned potential PET-MAD-S 1.6, 3 runs (101 atoms): 1,080 to 2,192 s each on 4 vCPUs (AMD EPYC, Intel Xeon).", "r²SCAN relaxation of an element's crystal in our DFT code (1 atoms): 9 s on 8 vCPUs (AMD EPYC).", "PBEsol relaxation of an element's crystal in our DFT code (1 atoms): 9 s on 8 vCPUs (AMD EPYC).", "RPBE relaxation of an element's crystal in our DFT code (1 atoms): 8 s on 8 vCPUs (AMD EPYC).", "searches for lower electronic states, and single points in r²SCAN, PBEsol and RPBE, in our DFT code, 2 runs (100 atoms): 44 to 48 s each on one H200."]}